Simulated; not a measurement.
{"formula": "Rb(O2)4F6", "space_group": "P-1", "property": "effective masses", "method": {"name": "r²SCAN+rVV10 without spin–orbit coupling or phonons, as the bare bands' conductivity masses, averaged over each edge's carriers at 300 K", "program": "The DFT code and BoltzTraP2 26.3.1"}, "notes": ["A carrier's mass is the harmonic mean over directions.", "The distance to the next band is the least at one k-point, among the states within 0.1 eV of the edge.", "The moments are held in their order, which a real crystal may have lost at 300 K. Another order, even of nearly the same energy, can halve or double a heavy mass.", "Values are capped at 50 mₑ. A heavier mass is only rough, and the interpolation's noise can make it far too light.", "The remaining notes are on the crystal's structure and ground state.", "Where the moments lie on non-metals, the gap in r²SCAN+rVV10 can be far narrower than a hybrid functional's.", "r²SCAN+rVV10 can choose the wrong magnetic order, or give one to a crystal that really has none."], "caution": "Some of these results are doubtful; see the notes after them.", "values": {"electron_mass_mₑ": 5.2, "electron_masses_by_direction_mₑ": {"at 3° from b": 2.0, "at 19° from c": 17, "at 18° from the normal to the bc plane": 46}, "electron_mass_within_layers_mₑ": 3.8, "electron_density_of_states_mass_mₑ": 6.2, "effective_density_of_conduction_states_at_300_K_per_cm3": 3.8e+20, "distance_to_the_next_conduction_band_of_its_spin_eV": 0.01, "hole_mass_mₑ": "over 50", "hole_masses_by_direction_mₑ": {"at 7° from the normal to the ab plane": "over 50", "at 6° from b": "over 50", "at 12° from a": "over 50"}, "hole_mass_within_layers_mₑ": "over 50", "hole_density_of_states_mass_mₑ": 27, "effective_density_of_valence_states_at_300_K_per_cm3": 3.6e+21, "distance_to_the_next_valence_band_of_its_spin_eV": 0.01}, "structure": {"cell": {"a": 5.139, "b": 5.466, "c": 7.891, "alpha": 80.43, "beta": 76.89, "gamma": 84.73}, "sites": [["Rb", "1a", 0, 0, 0], ["O", "2i", 0.0002, 0.746, 0.5779], ["O", "2i", 0.2325, 0.759, 0.5445], ["O", "2i", 0.4583, 0.5186, 0.2485], ["O", "2i", 0.4602, 0.3207, 0.863], ["F", "2i", 0.1235, 0.2404, 0.6105], ["F", "2i", 0.0794, 0.4663, 0.102], ["F", "2i", 0.4281, 0.9726, 0.1941]], "relaxed_in": "r²SCAN+rVV10", "starting_structure": "a calculated one from the Alexandria database"}, "ground_state": {"method": "r²SCAN+rVV10", "program": "dft", "energy_above_hull_meV_per_atom": 22, "magnetic_order": "antiferromagnetic"}, "notes_on_the_results": {"notes": ["Holes: 60 mₑ at 7° from the normal to the ab plane, 71 at 6° from b and 170 at 12° from a, with a harmonic mean of 81. Within the layers the mass runs from 71 mₑ at 5° from b to 160 at 11° from a, with a harmonic mean of 99. Their density-of-states mass, with all bands and valleys, is 27.4 mₑ. At the edge's own wavevector, the next band of its spin lies 0.12 eV lower. Among the states within 0.1 eV of the edge, that vertical distance falls to about 0.01 eV.", "The gap of these bands, 1.79 eV, is well under HSE06's, 3.60, so their edges may be other states than the real ones, or have other shapes.", "The magnetic cell is twice as large as the crystal's primitive cell. That folds the bands, so the next band can be the same one, brought from another wavevector."], "on_the_method": {"known_error": "We have no test on magnets or on bands as narrow as its electrons' and holes', whose masses depend strongly on the functional, and whose real carriers often hop as small polarons."}}, "run_times": {"this_property": ["r²SCAN+rVV10 single point with band energies, 5 runs (30 atoms, 105 k-points, spin-polarised): from 31 s (bands at 1 k-point) to 2.1 min (bands at 320 k-points) on 16 vCPUs (Intel Xeon), summing to 6.4 min.", "BoltzTraP2, band interpolation and Boltzmann transport (30 atoms, 22 bands, 281 irreducible k-points): 6 s on 4 vCPUs (Intel Xeon).", "Together these used 1.7 vCPU-hours."]}}